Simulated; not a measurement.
{"formula": "WMo2Te4Se2", "space_group": "P3m1", "property": "orbital make-up of the electronic states", "method": {"name": "r²SCAN+rVV10, with Löwdin's projections of the states", "program": "our DFT code", "known_error": "In our tests on 61 crystals, our DFT code and VASP agreed within 0.05 eV on a centre and 1 point on a share nine times in ten, but another choice of orbitals often changes a share by 10 to 60% of itself, and typically moves a centre by 0.1 eV, or by 0.3 for an early metal's d and 0.7 for a metal's p."}, "notes": ["Our DFT code projects the states on free atoms' orbitals, made orthogonal by Löwdin's method, and our own script averages over energy, so counts and shares are approximate.", "A shell's centre is the mean energy of the middle 80% of its filled states, over all its element's atoms, and its marks are the means around their 10% and 90% points. Its count includes its share of the bonds, so a formally empty shell has one too.", "Energies are from the valence-band top, and states are counted down to −17 eV. A shell may have gaps between its marks, so its centre is a mean and needn't be a level. Weight in a distant band can pull a mark far out, and the centre too.", "The shares of the highest filled and the lowest empty state are means over any states that are degenerate with them. Those within 0.3 eV can differ, since a flatter band nearby can outweigh that state.", "The rest of the states lies in shells that aren't named, such as most elements' outer s, or in no orbital, as between the atoms. Most metals' empty p shells aren't projected on, so their neighbours' counts and shares take in part of that weight.", "These states are calculated without spin–orbit coupling, which would split Se 4p, Te 5p and W 5d, and could mix or swap the make-up of the band edges.", "The remaining notes are on the crystal's structure and ground state.", "With spin–orbit coupling a gap in r²SCAN+rVV10 is usually too narrow, so it needn't be nearer the real one than the gap without."], "caution": "The crystal's structure or ground state is in some doubt; see the notes after the results.", "structure": {"cell": {"a": 3.457, "c": 21.456}, "sites": [["W", "1a", 0, 0, 0], ["Mo", "1a", 0, 0, 0.3676], ["Mo", "1b", "1/3", "2/3", 0.6838], ["Te", "1b", "1/3", "2/3", 0.0854], ["Te", "1b", "1/3", "2/3", 0.2825], ["Te", "1b", "1/3", "2/3", 0.4528], ["Te", "1b", "1/3", "2/3", 0.9146], ["Se", "1a", 0, 0, 0.6088], ["Se", "1a", 0, 0, 0.7589]], "relaxed_in": "r²SCAN+rVV10", "starting_structure": "a calculated one from the Alexandria database"}, "values": {"filled_shells": {"W 5d": {"electrons_per_atom": 5.2, "centre_eV": -2.42, "lower_mark_eV": -6.7, "upper_mark_eV": -0.5}, "Mo 4d": {"electrons_per_atom": 5.3, "centre_eV": -2.79, "lower_mark_eV": -6.8, "upper_mark_eV": -0.8}, "Te 5s": {"electrons_per_atom": 1.8, "centre_eV": -11.38, "lower_mark_eV": -12.7, "upper_mark_eV": -6.5}, "Te 5p": {"electrons_per_atom": 4.1, "centre_eV": -3.21, "lower_mark_eV": -5.6, "upper_mark_eV": -0.9}, "Se 4p": {"electrons_per_atom": 4.2, "centre_eV": -3.81, "lower_mark_eV": -5.8, "upper_mark_eV": -1.8}}, "shares_within_0.3_eV_of_the_valence_band_top_percent": {"W 5d": 42, "Mo 4d": 31, "Te 5p": 18, "Se 4p": 2, "the rest": 6}, "shares_within_0.3_eV_of_the_conduction_band_bottom_percent": {"Mo 4d": 84, "Se 4p": 10, "the rest": 6}, "shares_of_the_highest_filled_state_percent": {"W 5d": 77, "Te 5p": 16, "Mo 4d": 3, "the rest": 4}, "shares_of_the_lowest_empty_state_percent": {"Mo 4d": 84, "Se 4p": 9, "the rest": 7}}, "ground_state": {"method": "r²SCAN+rVV10", "program": "our DFT code", "energy_above_hull_meV_per_atom": 66, "magnetic_order": "none"}, "notes_on_the_results": {"notes": ["The remaining notes are on the crystal's structure and ground state.", "Another structure of this formula, one from the Materials Project in space group P3m1 too but with its atoms arranged differently, lies 24 meV per atom below the crystal.", "In r²SCAN+rVV10, a gap as narrow as this crystal's is often half the real one, or less."]}, "run_times": {"this_property": ["Our DFT code, r²SCAN+rVV10 single point with density of states (9 atoms, 300 k-points, 1,083-point k-mesh for the density of states): 42 s on 16 vCPUs (Intel Xeon)."]}}